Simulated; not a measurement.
{"formula": "AsOF", "space_group": "Cc", "property": "Seebeck coefficient against doping and temperature", "of": {"carriers": "electrons"}, "method": {"name": "Boltzmann equation at a constant relaxation time, on HSE06's bands with spin–orbit coupling, as our own script fitted them to its levels and r²SCAN's", "program": "The DFT code and BoltzTraP2 26.3.1", "known_error": "In our only tests with gaps over 1 eV in r²SCAN, on three oxides and TiCoSb, whose gaps reach 2.2 eV, it fell short of all 14 measured coefficients, typically by a third."}, "notes": ["BoltzTraP2 interpolated the bands from 645 k-points that symmetry leaves distinct, and misses further points near the edges by about 1 meV.", "Each mass is that of one parabolic band with as many electrons and the same conductivity or Seebeck coefficient.", "The values without an axis are for grains of all orientations side by side. In so low a symmetry the axes are the conductivity's principal ones, which are found anew at each doping and temperature.", "While one sign of carrier conducts, the coefficient depends on how the relaxation time changes with energy, and not on its length. The second set of values has scattering in proportion to the density of states, which in doped crystals missed measurements by more, nearly always falling short, and sometimes had the wrong sign.", "Doping only moves the Fermi level in the static crystal's bands, which is crude at 10²¹ per cm³. Phonon drag and polarons are left out, and whether the crystal can be so doped or so heated isn't calculated.", "The remaining notes are on the crystal's structure and ground state.", "The gap in r²SCAN+rVV10 is typically 20 to 30% too narrow, by our tests."], "caution": "Some of these results are doubtful; see the notes after them.", "structure": {"cell": {"a": 4.548, "b": 9.196, "c": 4.556, "beta": 94}, "sites": [["As", "4a", 0, 0.1186, 0], ["O", "4a", 0.0351, 0.0651, 0.374], ["F", "4a", 0.1078, 0.3839, 0.4615]], "relaxed_in": "r²SCAN+rVV10", "starting_structure": "a calculated one from the Alexandria database"}, "values": {"net_doping_per_cm3": [1e+18, 1e+19, 1e+20, 1e+21], "seebeck_coefficient_microvolt_per_K": {"300 K": [-545, -351, -189, -92], "600 K": [-696, -498, -309, -144], "900 K": [-757, -559, -363, -177]}, "seebeck_coefficient_with_scattering_by_density_of_states_microvolt_per_K": {"300 K": [-452, -258, -86, -45], "600 K": [-575, -378, -193, -89], "900 K": [-661, -463, -272, -127]}, "seebeck_coefficient_by_axis_microvolt_per_K": {"best conducting": {"300 K": [-550, -356, -196, -99], "600 K": [-707, -509, -319, -151], "900 K": [-766, -568, -371, -182]}, "second": {"300 K": [-536, -341, -174, -72], "600 K": [-667, -470, -280, -119], "900 K": [-726, -528, -332, -149]}, "third": {"300 K": [-539, -345, -182, -85], "600 K": [-687, -489, -300, -143], "900 K": [-760, -563, -368, -191]}}, "conductivity_over_relaxation_time_1e18_per_ohm_m_s": {"300 K": [0.031, 0.31, 3.0, 26], "600 K": [0.027, 0.27, 2.7, 24], "900 K": [0.025, 0.25, 2.4, 23]}, "conductivity_over_relaxation_time_by_axis_1e18_per_ohm_m_s": {"best conducting": {"300 K": [0.059, 0.59, 5.8, 55], "600 K": [0.056, 0.56, 5.5, 54], "900 K": [0.053, 0.53, 5.3, 51]}, "second": {"300 K": [0.026, 0.26, 2.4, 16], "600 K": [0.019, 0.19, 1.8, 14], "900 K": [0.015, 0.15, 1.5, 12]}, "third": {"300 K": [0.0085, 0.084, 0.79, 6.1], "600 K": [0.007, 0.07, 0.68, 5.8], "900 K": [0.0062, 0.062, 0.61, 5.6]}}, "fermi_level_above_the_conduction_band_bottom_eV": {"300 K": [-0.09, -0.03, 0.05, 0.17], "600 K": [-0.26, -0.14, -0.02, 0.15], "900 K": [-0.46, -0.28, -0.1, 0.11]}, "conductivity_mass_in_electron_masses": {"300 K": [0.91, 0.91, 0.94, 1.1], "600 K": [1.0, 1.0, 1.0, 1.1], "900 K": [1.1, 1.1, 1.2, 1.2]}, "seebeck_mass_in_electron_masses": {"300 K": [1.5, 1.5, 1.9, 3.3], "600 K": [2.4, 2.4, 2.5, 2.9], "900 K": [2.6, 2.6, 2.6, 2.6]}, "highest_power_factor_over_relaxation_time_1e10_W_per_m_K2_s": {"300 K": 22, "600 K": 51, "900 K": 72}, "doping_at_that_power_factor_per_cm3": {"300 K": 9e+20, "600 K": 1e+21, "900 K": 1e+21}, "seebeck_coefficient_at_that_power_factor_microvolt_per_K": {"300 K": -98, "600 K": -147, "900 K": -177}, "with_a_coefficient_of_at_least_100_microvolt_per_K": {"highest_power_factor_over_relaxation_time_1e10_W_per_m_K2_s": {"300 K": 22}, "doping_at_that_power_factor_per_cm3": {"300 K": 8e+20}, "seebeck_coefficient_at_that_power_factor_microvolt_per_K": {"300 K": -101}}, "gap_of_these_bands_eV": 5.48}, "ground_state": {"method": "r²SCAN+rVV10", "program": "dft", "energy_above_hull_meV_per_atom": 0, "magnetic_order": "none"}, "notes_on_the_results": {"notes": ["The bands are r²SCAN's, corrected by a fit to HSE06's own levels at 69 k-points. Near the edges the fit misses a point that is left out of it by about 3 meV, on average.", "The bands have a gap of 5.48 eV, against a gap of 4.61 eV in r²SCAN with spin–orbit coupling.", "Within 0.3 eV of their bottom, the conduction bands have minima at a point near k = (0.44, 0, 0.11) (2 valleys, in one spin–orbit branch), at a point near k = (0.45, 0.01, 0.14) (2 valleys, in one spin–orbit branch, 0.08 eV higher), at the zone-boundary point k = (0.5, 0.5, −0.5) (2 valleys, in one spin–orbit branch, 0.16 eV higher) and at a point near k = (0.49, 0.01, 0.38) (2 valleys, in one spin–orbit branch, 0.25 eV higher). Here k is in the reciprocal axes of the conventional cell. Valleys with a barrier of under 15 meV between them count as one. Where the coupling parts the spins, a valley that is named for a point may lie beside it.", "The highest power factor is sought among the dopings of 10¹⁷ to 10²¹ per cm³ that give the coefficient the carriers' own sign, and leave the Fermi level within 0.5 eV of the gap. At 900 K it is still rising at one of those limits. At 300 K its coefficient is under 100 μV/K in size, so the carriers' own conduction of heat would leave a poor thermoelectric.", "The remaining notes are on the crystal's structure and ground state.", "Learned potentials relaxed some other structures of this formula and put them higher, and DFT didn't calculate them, so one may still be lower."]}, "run_times": {"this_property": ["r²SCAN single point, 2 runs (6 atoms): 6 s (90 k-points) and 16 s (384 k-points) on 4 vCPUs (AMD EPYC).", "r²SCAN single point with band energies, 3 runs (6 atoms, 90 k-points): from 7 s (bands at 57 k-points) to 14 s (bands at 190 k-points) on 4 vCPUs (AMD EPYC), summing to 29 s.", "r²SCAN+SOC single point with band energies, 5 runs (6 atoms, 90 k-points): from 10 s (bands at 115 k-points) to 23 s (bands at 147 k-points) on 16 vCPUs (Intel Xeon), summing to 81 s.", "r²SCAN+SOC single point with band energies, 2 runs (6 atoms, 90 k-points): 20 s (bands at 21 k-points) and 23 s (bands at 28 k-points) on 4 vCPUs (Intel Xeon).", "Gaussian-process model of a hybrid's correction to the bands, 3 runs: 2 to 3 s each on 4 vCPUs (AMD EPYC), summing to 8 s.", "HSE06+SOC single point with band energies, 2 runs (6 atoms, 48 k-points, light settings): 75 s (bands at 20 k-points) and 92 s (bands at 28 k-points) on 16 vCPUs (Intel Xeon).", "BoltzTraP2, band interpolation and Boltzmann transport (6 atoms, 10 bands, 645 irreducible k-points): 12 s on 4 vCPUs (AMD EPYC).", "BoltzTraP2, band interpolation and search for valleys (6 atoms, 10 bands, 645 irreducible k-points): 8 s on 4 vCPUs (AMD EPYC).", "Together these used 74 vCPU-minutes."]}}